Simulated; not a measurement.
{"formula": "CaSb2O6", "space_group": "P-31m", "property": "lattice thermal conductivity", "of": {"temperature_K": 300}, "method": {"name": "the phonons' Boltzmann equation with three-phonon, four-phonon and isotope scattering, and wave-like tunnelling between branches, on forces from r²SCAN", "program": "The DFT code, phono3py 4.13 and FourPhonon 1.3, with our own scripts for the force constants", "known_error": "In our test of r²SCAN near 300 K on 44 crystals that are bonded in three dimensions, it lay typically 13% above single crystals' measured values and 50% above polycrystals', and one in ten was off by a factor of 2."}, "notes": ["The crystal is taken as perfectly ordered, and any mixing of its elements on one kind of site, as in a solid solution, would usually lower the conductivity, and greatly if their masses differ widely.", "The conductivity is a mean over directions, for the perfect lattice as it is at 0 K, whether or not that survives to this temperature.", "The force constants were fitted to the forces in 100 randomly displaced supercells, with Born charges found by perturbation theory with r²SCAN.", "The strongest bonds set the cubic forces' share, which says little of a loosely held atom.", "The carriers' medians are weighted by the heat that each mode carries, and that of the free path needn't be the product of the other two. These medians follow whichever modes still carry the heat, so more scattering can raise them.", "The carriers' speed along a direction is only its part that way, and the figures that name no direction are of the mean.", "Branches are counted from the lowest at each wavevector.", "The phonons' mesh has 1,331 wavevectors, and a listed mode's share of the heat is that of all its equivalent wavevectors together. The modes nearest Γ also stand for the longer waves that the mesh misses, so their shares, and those of the lowest frequencies, depend on the mesh.", "Tunnelling between branches is in the conductivity, and is left out of the shares of the heat and of the medians.", "The grains' walls are taken to scatter every phonon. The values by axis within one grain have the bulk crystal's tunnelling.", "Wavevectors q are in the reciprocal axes of the conventional cell.", "The values leave out spin–orbit coupling.", "The remaining notes are on the crystal's structure and ground state.", "The gap in r²SCAN is typically 20 to 30% too narrow, by our tests."], "values": {"conductivity_W_per_m_K": 13, "conductivity_by_axis_W_per_m_K": {"a": 17, "b": 17, "c": 6.1}, "isotopically_pure_conductivity_W_per_m_K": 13, "conductivity_in_100_nm_grains_W_per_m_K": 8.3, "conductivity_by_axis_within_one_100_nm_grain_W_per_m_K": {"a": 10, "b": 10, "c": 3.8}, "frequency_below_which_heat_is_carried_in_100_nm_grains_cm-1": {"50%": 106, "90%": 289}, "percent_of_heat_by_the_lowest_three_branches_in_100_nm_grains": 64, "lattice_thermal_diffusivity_mm2_per_s": 5.8, "isochoric_heat_capacity_MJ_per_m3_K": 2.27, "heat_carriers": {"median_free_path_nm": 45, "median_speed_km_per_s": 3.0, "median_lifetime_ps": 14, "percent_of_heat_capacity_that_carries_half_the_heat": 2.1}, "heat_carriers_along_the_best_direction": {"median_speed_km_per_s": 2.5, "median_lifetime_ps": 14, "percent_of_heat_capacity_that_carries_half_the_heat": 1.2}, "heat_carriers_along_the_worst_direction": {"median_speed_km_per_s": 1.8, "median_lifetime_ps": 18, "percent_of_heat_capacity_that_carries_half_the_heat": 0.66}, "frequency_below_which_heat_is_carried_cm-1": {"50%": 86, "90%": 217}, "percent_of_heat_by_frequency_cm-1": {"0 to 50": 23, "50 to 100": 37, "100 to 150": 20, "150 to 200": 8, "200 to 250": 4, "250 to 300": 2, "300 to 350": 3, "over 350": 3}, "percent_of_heat_by_branch": {"1": 19, "2": 22, "3": 32, "4": 11, "5": 1, "6": 2, "7 to 27": 12}, "modes_that_carry_the_most_heat": [{"branch": 3, "at": "q = (1/11, 0, 0)", "equivalent_wavevectors": 6, "frequency_cm-1": 47, "speed_km_per_s": 7.0, "lifetime_ps": 52, "percent_of_heat": 5.6}, {"branch": 1, "at": "q = (1/11, 0, 1/11)", "equivalent_wavevectors": 12, "frequency_cm-1": 29, "speed_km_per_s": 3.1, "lifetime_ps": 81, "percent_of_heat": 2.9}, {"branch": 2, "at": "q = (1/11, 0, 1/11)", "equivalent_wavevectors": 12, "frequency_cm-1": 30, "speed_km_per_s": 3.5, "lifetime_ps": 50, "percent_of_heat": 2.3}, {"branch": 3, "at": "q = (1/11, 0, 1/11)", "equivalent_wavevectors": 12, "frequency_cm-1": 53, "speed_km_per_s": 6.2, "lifetime_ps": 16, "percent_of_heat": 2.3}, {"branch": 3, "at": "q = (1/11, 1/11, 0)", "equivalent_wavevectors": 6, "frequency_cm-1": 81, "speed_km_per_s": 6.7, "lifetime_ps": 28, "percent_of_heat": 2.0}, {"branch": 2, "at": "q = (1/11, 0, 0)", "equivalent_wavevectors": 6, "frequency_cm-1": 25, "speed_km_per_s": 3.8, "lifetime_ps": 62, "percent_of_heat": 1.9}, {"branch": 3, "at": "q = (1/11, 1/11, 1/11)", "equivalent_wavevectors": 6, "frequency_cm-1": 80, "speed_km_per_s": 6.1, "lifetime_ps": 33, "percent_of_heat": 1.8}, {"branch": 1, "at": "q = (1/11, 0, 0)", "equivalent_wavevectors": 6, "frequency_cm-1": 20, "speed_km_per_s": 2.9, "lifetime_ps": 98, "percent_of_heat": 1.8}], "heat_capacity_weighted_anharmonic_linewidth_percent_of_frequency": 0.85, "cubic_forces_at_classical_thermal_displacements_percent_of_harmonic": 13, "four_phonon_percent_of_heat_carrying_phonons_scattering": 4, "tunnelling_percent_of_conductivity": 2}, "structure": {"cell": {"a": 5.257, "c": 5.032}, "sites": [["Ca", "1a", 0, 0, 0], ["Sb", "2d", "1/3", "2/3", 0.5], ["O", "6k", 0.3682, 0, 0.2832]], "relaxed_in": "r²SCAN", "starting_structure": "a measured one from the Crystallography Open Database"}, "ground_state": {"method": "r²SCAN", "program": "dft", "energy_above_hull_meV_per_atom": 0, "magnetic_order": "none"}, "notes_on_the_results": {"notes": ["The conductivity would be 4% higher without four-phonon scattering, and 1% higher in the relaxation-time approximation.", "Our own correction for the longest sound waves, which phono3py's mesh samples poorly, gives 9% of the conductivity.", "By the fitted force constants, the lowest optical mode at Γ is 142 cm⁻¹, moving the atoms mostly along c, with 94% of its kinetic energy on Sb; and the lowest mode of the waves that double the cell, at A, is 71 cm⁻¹, moving the atoms mostly perpendicular to c, with 74% of its kinetic energy on Sb and 26% on O.", "A separate calculation of its harmonic spectrum, by frozen waves, found no imaginary mode at its own wavevectors."]}, "run_times": {"this_property": ["Drawing of randomly displaced supercells: 1 s on 4 vCPUs (AMD EPYC).", "r²SCAN single point, 90 runs: from 7 s (27 atoms, 9 k-points) to 29 s (45 atoms, 9 k-points) on 4 vCPUs (AMD EPYC), summing to 24 min.", "r²SCAN single point, 14 runs (45 atoms, 12 k-points): 8 to 15 s each on 16 vCPUs (AMD EPYC), summing to 2.3 min.", "r²SCAN DFPT permittivity and Born charges with their ground state (9 atoms, 96 k-points, further k-points of its own for the field's response): 30 s on 4 vCPUs (AMD EPYC).", "phono3py and FourPhonon, phonon Boltzmann transport with three-phonon scattering and randomly sampled four-phonon processes, after a fit of force constants to given forces (9 atoms, 1,331 three-phonon q-points): 3.7 min on 16 vCPUs (Intel Xeon).", "Together these used 3.3 vCPU-hours."]}}